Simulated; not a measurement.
{"formula": "SrIn", "space_group": "Pmma", "property": "optical response and colour of a metal", "method": {"name": "r²SCAN", "program": "dft", "known_error": "In our tests on 21 metals, its reflectance near 633 nm missed the measured one by 4 percentage points in the median, but by 19 to 28 in copper, TiN and AuAl₂, and in an earlier test by 38 in VN."}, "notes": ["The spectrum is that of independent particles, without local fields or spin–orbit coupling. The free electrons' damping isn't calculated, but taken as 0.1 eV. The transitions between bands are smeared by 0.1 eV, and their lifetimes, which would smooth peaks and dips, are left out.", "A reflectance is a flat surface's at normal incidence, and the colour is that of its mirror reflection in daylight. They and ε are means over polarisations. The film is free-standing and has that mean ε, and the sunlight is AM1.5G. The sphere is far smaller than the wavelength, and a value for a range is a mean over photon energy. The dip is the lowest clear local minimum from 390 to 750 nm, and its place is only rough.", "The lowest plasmon is taken as the first energy at which ε₁ rises through zero with an ε₂ under 2, or under 5 if that zero is sharp. The strongest peak of energy loss can lie far higher. Over 8 eV ε₁ often grazes zero, so the plasmon can be many eV wide, and another zero could have counted. Its energy hasn't been tested against measurement."], "caution": "The crystal's structure or ground state is in some doubt; see the notes after the results.", "structure": {"cell": {"a": 5.525, "b": 4.097, "c": 5.836}, "sites": [["Sr", "2e", 0.25, 0, 0.2161], ["In", "2f", 0.25, 0.5, 0.689]], "relaxed_in": "r²SCAN", "starting_structure": "a calculated one from the Alexandria database"}, "values": {"unscreened_plasma_energy_of_free_electrons_eV": 4.25, "least_unscreened_plasma_energy_over_polarisations_eV": 3.03, "polarisation_of_plasmon_and_onset": "along b", "lowest_plasmon_eV": 10.21, "interband_onset_eV": null, "reflectance_percent": {"450 nm": 64, "550 nm": 56, "633 nm": 54, "650 nm": 54}, "permittivity_at_633_nm": {"ε1": -2.5, "ε2": 15}, "dip_in_reflectance": {"wavelength_nm": 600, "reflectance_percent": 53}, "interband_ε2": {"0.5 eV": 18, "0.75 eV": 48, "1 eV": 31, "1.25 eV": 26, "1.5 eV": 18, "2 eV": 15, "3 eV": 6.6, "5 eV": 3.5}, "plasmonic_quality_−ε1/ε2_at_633_nm": 0.17, "colour_CIELAB": {"L*": 80, "a*": 0, "b*": -6, "C*": 6}, "sunlight_absorbed_by_an_opaque_piece_percent": 37, "daylight_through_a_10_nm_film_percent": 27, "width_of_hyperbolic_range_eV": 0.03, "absorption_of_a_small_sphere_in_water_um2_per_um3": {"400 to 700 nm": 23, "700 to 1350 nm": 6.4}, "mean_interband_ε2_from_800_to_2500_nm": 30}, "ground_state": {"method": "r²SCAN", "program": "dft", "energy_above_hull_meV_per_atom": 21, "magnetic_order": "none"}, "notes_on_the_results": {"notes": ["The free electrons' plasma energy is 4.25 eV (3.4 along a, 5.8 along b and 3.0 along c). The plasmon is given for light polarised along b, where the crystal conducts best. With the transitions between bands, the lowest plasmon lies at 10.21 eV, where that polarisation's ε₁ rises through zero and ε₂, with the free electrons' part, is 0.35.", "Up to 8 eV, the mean ε₂ of the transitions between bands has a local peak of 48 at 0.8 eV. For light polarised along b, the ε₂ of the transitions between bands is already over 1 at 0.3 eV, the lowest energy that is looked at, so no onset is given. A clear window, in which it stays under 1 just above the plasmon, is looked for only where the plasmon lies under 5 eV.", "At 633 nm, by axis, ε is −4.4 + 18i along a, −4.2 + 8.8i along b and 0.92 + 19i along c. Depending on the polarisation, it reflects 57% along a, 53% along b and 52% along c, a contrast of 5 points.", "Between 0.5 and 5 eV, a small sphere of it in water absorbs with its most prominent peak at 4.17 eV, where its cross-section for each volume is 108 μm² per μm³ and ε is −2.9 + 3.1i for the polarisation that absorbs most. By 5 eV that cross-section has risen further, to 136. The sphere's plasmon needs ε₁ near −3.5 and a small ε₂.", "From 0.44 eV to 0.87 eV, ε₁ is negative for one polarisation and positive for another, and that is the widest of several such stretches. But to count as hyperbolic it has to be larger in size than ε₂ in both, and no such range is 0.05 eV wide. Within that stretch it comes nearest at 0.56 eV, where ε is 25 + 33i along a, −90 + 35i along b and 32 + 31i along c.", "The remaining notes are on the crystal's structure and ground state.", "The crystal lies 21 meV per atom above another structure of this formula, one from the Materials Project in space group Fdd2."]}, "run_times": {"this_property": ["r²SCAN single point with independent-particle optics (4 atoms, 480 k-points, 240-point k-mesh for the optics, 70 bands, k·p interpolation between the k-points): 40 s on 4 vCPUs (Intel Xeon)."]}}